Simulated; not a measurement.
{"material": "monolayer arsenene on Al(111)", "family": "contacts to monolayer semiconductors", "design": {"channel": "arsenene", "contact": "Al", "face": null}, "system": "monolayer arsenene on Al(111)", "channel": "arsenene", "contact": "Al", "contact_structure": "fcc", "contact_face": "(111)", "method": "One unstrained sheet on a slab of the contact, relaxed in r²SCAN+rVV10 by our DFT code, with 0.1 eV of Gaussian smearing, from a structure that the learned potential PET-MAD had chosen and relaxed. The Fermi level and the electrostatic potential are from r²SCAN+rVV10 single points in our DFT code. The work of separation is from r²SCAN+rVV10 single points on the whole and its two parts, in our DFT code. The free sheet's HSE06 band edges, from our DFT code, with corrections for spin–orbit coupling and the k-mesh from r²SCAN+rVV10 in VASP 6.6.1 (our patched build), are placed by the electrostatic potential at the sheet's innermost atoms. The values are the cells' weighted mean. The sheet can shift the work function even of this contact's underside, so that is taken from a single point on each bare slab, with the contact's atoms left in place, in r²SCAN+rVV10 in our DFT code. The change in the vacuum level is counted from that bare underside too, so it includes any change that the sheet makes by moving the contact's top atoms.", "check_against_measurements": {"summary": "Against published spectra of 18 monolayers on clean conductors (such as those of Bruix et al.), hole barriers were 0.20 eV off (root mean square, and 0.64 at worst), and the change from one channel to another 0.13 eV off, while three monolayer transistors' electron barriers (Xing et al. and Liu et al.) were 0.16 to 0.63 eV under the calculated ones. The change from one contact to another is much less sure: in those spectra it was 0.23 eV off, no better than predicting no change (0.20), and in devices, mostly of thicker flakes that were calculated as one sheet, it was 0.34 eV off against 0.42, a gain that rests on one laboratory's series, with only 5 of 14 large calculated changes measured at half their size or more. One more measured contact gave no result, as its relaxation didn't settle. A later comparison, with one spectrum each of MoSSe, WSSe, PtTe₂, phosphorene, arsenene and PbI₂ (such as that of Sakano et al.), was worse: their hole barriers were 0.38 eV off (0.73 for phosphorene), and a change of channel 0.41 eV, against 0.73 for predicting none. Beyond those, only the dichalcogenides of Mo and W, PtSe₂, InSe and GaSe were compared. The other properties, the metallic compounds and most of the other contacts weren't.", "properties": {"electron barrier": {"bar": "missed, with an error of 0.23 eV in a change of contact in spectra, against 0.20 for predicting no change, though it met the bar in devices and, over all the spectra, for a change of channel", "least_change_taken_as_resolved": "0.45 eV"}, "hole barrier": {"bar": "missed, with an error of 0.23 eV in a change of contact in spectra, against 0.20 for predicting no change, though it met the bar in devices and, over all the spectra, for a change of channel", "least_change_taken_as_resolved": "0.45 eV"}}, "failed": {"a barrier's change between two contacts, against spectra": "an error in a change of 0.23 eV, against a bar of 0.40 and 0.20 for predicting no change, though it beat that against devices"}}, "limits": "This is an ideal, clean and static contact to an undoped sheet, unlike a metal that is evaporated straight onto one. The free sheet's edges are moved rigidly, which leaves out the contact's screening of the gap and the mixing of their states. Barriers read from transistors can be far lower. Only pure Fe, Co and Ni have spin, and no charge density wave is looked for, though a contact's free top layer can relax into one. A thin slab's work function and the change in its vacuum level swing with its thickness, and the sheet can settle differently on each slab. Here the two slabs' changes are 0.03 eV apart (0.7% of the work function).", "definitions": "The electron barrier is the sheet's conduction edge less the Fermi level, and the hole barrier the Fermi level less its valence edge. The spacing is between the two facing planes of atoms. The work of separation parts the two without letting either relax.", "free_sheet": {"structure": "buckled honeycomb", "lattice_A": [3.559, 3.559], "ionisation_energy_eV": 5.683, "electron_affinity_eV": 3.578}, "values": {"electron_barrier_eV": 0.616, "hole_barrier_eV": 1.489, "work_function_of_slab_underside_eV": 4.14, "vacuum_level_change_on_adding_sheet_eV": 0.103, "rigid_work_of_separation_J_per_m2": 0.512, "spacing_between_outer_planes_A": 2.667}, "cells": [{"contact_thickness": "4 planes", "contact_strains": [0.003, 0.003], "area_A2": 131.66, "weight": 0.5, "values": {"electron_barrier_eV": 0.569, "hole_barrier_eV": 1.536, "work_function_of_slab_underside_eV": 4.095, "vacuum_level_change_on_adding_sheet_eV": 0.088, "rigid_work_of_separation_J_per_m2": 0.584, "spacing_between_outer_planes_A": 2.657}, "largest_force_eV_per_A": 0.017, "structure_from_learned_potential": {"cell_A": [[0.0, 12.33, 0.0], [-10.678, -6.165, 0.0], [0.0, 0.0, 25.279]], "symbols": ["As", "As", "As", "As", "As", "As", "As", "As", "As", "As", "As", "As", "As", "As", "As", "As", "As", "As", "As", "As", "As", "As", "As", "As", "Al", "Al", "Al", "Al", "Al", "Al", "Al", "Al", "Al", "Al", "Al", "Al", "Al", "Al", "Al", "Al", "Al", "Al", "Al", "Al", "Al", "Al", "Al", "Al", "Al", "Al", "Al", "Al", "Al", "Al", "Al", "Al", "Al", "Al", "Al", "Al", "Al", "Al", "Al", "Al", "Al", "Al", "Al", "Al", "Al", "Al", "Al", "Al", "Al", "Al", "Al", "Al", "Al", "Al", "Al", "Al", "Al", "Al", "Al", "Al", "Al", "Al", "Al", "Al", "Al", "Al", "Al", "Al", "Al", "Al", "Al", "Al", "Al", "Al", "Al", "Al"], "positions_A": [[-13.438, -1.95, 16.789], [-11.569, -0.915, 18.042], [-9.82, -1.994, 16.613], [-8.002, -0.996, 18.004], [-11.56, 1.107, 16.591], [-9.819, 2.121, 18.084], [-13.357, 4.173, 16.291], [-11.659, 5.181, 17.906], [-7.959, 1.144, 16.745], [-6.213, 2.07, 18.242], [-9.733, 4.174, 16.707], [-8.086, 5.188, 18.256], [-11.616, 7.289, 16.566], [-9.866, 8.273, 18.032], [-4.487, 1.16, 16.709], [-2.673, 2.101, 18.098], [-6.24, 4.18, 16.949], [-4.449, 5.246, 18.279], [-8.014, 7.184, 16.791], [-6.251, 8.304, 18.136], [-4.512, 7.207, 16.768], [-2.668, 8.371, 17.939], [-6.254, 10.278, 16.584], [-4.403, 11.312, 17.897], [-9.538, -3.56, 13.87], [-6.774, -3.226, 13.928], [-8.443, -0.957, 13.855], [-10.119, 1.268, 13.908], [-5.646, -0.616, 13.88], [-7.333, 1.632, 14.018], [-8.989, 3.898, 14.016], [-2.808, -0.29, 13.898], [-4.506, 1.958, 14.017], [-6.188, 4.222, 14.108], [-7.856, 6.514, 14.041], [0.036, 0.008, 13.888], [-1.665, 2.298, 13.917], [-3.368, 4.528, 14.045], [-5.064, 6.811, 14.045], [-0.572, 4.858, 13.868], [-2.274, 7.108, 13.891], [-3.982, 9.395, 13.898], [-1.103, 9.707, 13.9], [-0.187, 1.622, 11.614], [-8.056, -4.218, 11.614], [-9.742, -1.947, 11.614], [-0.749, 6.49, 11.614], [-6.932, -1.622, 11.614], [-8.618, 0.649, 11.614], [-10.304, 2.92, 11.614], [-4.121, -1.298, 11.614], [-5.808, 0.973, 11.614], [-7.494, 3.245, 11.614], [-9.18, 5.516, 11.614], [-1.311, 11.357, 11.614], [-2.997, 1.298, 11.614], [-4.683, 3.569, 11.614], [-6.37, 5.841, 11.614], [-1.873, 3.894, 11.614], [-3.559, 6.165, 11.614], [-5.246, 8.436, 11.614], [-2.435, 8.761, 11.614], [-1.499, 0.649, 9.318], [-9.367, -5.192, 9.318], [-0.375, 3.245, 9.318], [-2.061, 5.516, 9.318], [-8.243, -2.596, 9.318], [-9.929, -0.324, 9.318], [-0.937, 8.112, 9.318], [-5.433, -2.271, 9.318], [-7.119, 0.0, 9.318], [-8.805, 2.271, 9.318], [-10.491, 4.543, 9.318], [-2.623, 10.383, 9.318], [-4.309, 0.324, 9.318], [-5.995, 2.596, 9.318], [-7.681, 4.867, 9.318], [-3.185, 2.92, 9.318], [-4.871, 5.192, 9.318], [-6.557, 7.463, 9.318], [-3.747, 7.788, 9.318], [-2.81, -0.324, 7.0], [0.0, 0.0, 7.0], [-1.686, 2.271, 7.0], [-3.372, 4.543, 7.0], [-9.554, -3.569, 7.0], [-0.562, 4.867, 7.0], [-2.248, 7.138, 7.0], [-6.744, -3.245, 7.0], [-8.43, -0.973, 7.0], [-10.116, 1.298, 7.0], [-1.124, 9.734, 7.0], [-3.934, 9.41, 7.0], [-5.62, -0.649, 7.0], [-7.306, 1.622, 7.0], [-8.992, 3.894, 7.0], [-4.496, 1.947, 7.0], [-6.182, 4.218, 7.0], [-7.868, 6.49, 7.0], [-5.058, 6.814, 7.0]]}, "structure_after_dft": {"cell_A": [[0.0, 12.33, 0.0], [-10.678, -6.165, 0.0], [0.0, 0.0, 25.279]], "symbols": ["As", "As", "As", "As", "As", "As", "As", "As", "As", "As", "As", "As", "As", "As", "As", "As", "As", "As", "As", "As", "As", "As", "As", "As", "Al", "Al", "Al", "Al", "Al", "Al", "Al", "Al", "Al", "Al", "Al", "Al", "Al", "Al", "Al", "Al", "Al", "Al", "Al", "Al", "Al", "Al", "Al", "Al", "Al", "Al", "Al", "Al", "Al", "Al", "Al", "Al", "Al", "Al", "Al", "Al", "Al", "Al", "Al", "Al", "Al", "Al", "Al", "Al", "Al", "Al", "Al", "Al", "Al", "Al", "Al", "Al", "Al", "Al", "Al", "Al", "Al", "Al", "Al", "Al", "Al", "Al", "Al", "Al", "Al", "Al", "Al", "Al", "Al", "Al", "Al", "Al", "Al", "Al", "Al", "Al"], "positions_A": [[-13.396, -1.968, 16.679], [-11.537, -0.935, 17.936], [-9.802, -1.987, 16.457], [-8.019, -1.0, 17.914], [-11.561, 1.093, 16.501], [-9.814, 2.118, 17.995], [-13.357, 4.174, 16.357], [-11.632, 5.216, 17.888], [-7.986, 1.126, 16.647], [-6.232, 2.083, 18.111], [-9.753, 4.18, 16.644], [-8.055, 5.216, 18.12], [-11.584, 7.285, 16.491], [-9.841, 8.312, 17.93], [-4.475, 1.135, 16.646], [-2.661, 2.107, 18.006], [-6.235, 4.181, 16.814], [-4.432, 5.23, 18.132], [-8.008, 7.223, 16.678], [-6.238, 8.319, 18.017], [-4.481, 7.229, 16.676], [-2.64, 8.337, 17.906], [-6.249, 10.323, 16.495], [-4.431, 11.32, 17.888], [-9.556, -3.569, 13.893], [-6.745, -3.25, 13.92], [-8.428, -0.976, 13.886], [-10.112, 1.298, 13.913], [-5.627, -0.651, 13.9], [-7.319, 1.624, 13.971], [-8.997, 3.908, 13.972], [-2.815, -0.319, 13.892], [-4.509, 1.934, 13.972], [-6.184, 4.217, 14.052], [-7.862, 6.501, 13.985], [0.003, 0.008, 13.902], [-1.69, 2.274, 13.916], [-3.369, 4.529, 13.986], [-5.044, 6.808, 13.986], [-0.563, 4.87, 13.892], [-2.245, 7.132, 13.907], [-3.938, 9.399, 13.898], [-1.114, 9.734, 13.893], [-0.187, 1.622, 11.622], [-8.056, -4.218, 11.622], [-9.742, -1.947, 11.622], [-0.749, 6.49, 11.622], [-6.932, -1.622, 11.622], [-8.618, 0.649, 11.622], [-10.304, 2.92, 11.622], [-4.121, -1.298, 11.622], [-5.808, 0.973, 11.622], [-7.494, 3.245, 11.622], [-9.18, 5.516, 11.622], [-1.311, 11.357, 11.622], [-2.997, 1.298, 11.622], [-4.683, 3.569, 11.622], [-6.37, 5.841, 11.622], [-1.873, 3.894, 11.622], [-3.559, 6.165, 11.622], [-5.246, 8.436, 11.622], [-2.435, 8.761, 11.622], [-1.499, 0.649, 9.365], [-9.367, -5.192, 9.365], [-0.375, 3.245, 9.365], [-2.061, 5.516, 9.365], [-8.243, -2.596, 9.365], [-9.929, -0.324, 9.365], [-0.937, 8.112, 9.365], [-5.433, -2.271, 9.365], [-7.119, 0.0, 9.365], [-8.805, 2.271, 9.365], [-10.491, 4.543, 9.365], [-2.623, 10.383, 9.365], [-4.309, 0.324, 9.365], [-5.995, 2.596, 9.365], [-7.681, 4.867, 9.365], [-3.185, 2.92, 9.365], [-4.871, 5.192, 9.365], [-6.557, 7.463, 9.365], [-3.747, 7.788, 9.365], [-2.81, -0.324, 7.066], [0.0, 0.0, 7.066], [-1.686, 2.271, 7.066], [-3.372, 4.543, 7.066], [-9.554, -3.569, 7.066], [-0.562, 4.867, 7.066], [-2.248, 7.138, 7.066], [-6.744, -3.245, 7.066], [-8.43, -0.973, 7.066], [-10.116, 1.298, 7.066], [-1.124, 9.734, 7.066], [-3.934, 9.41, 7.066], [-5.62, -0.649, 7.066], [-7.306, 1.622, 7.066], [-8.992, 3.894, 7.066], [-4.496, 1.947, 7.066], [-6.182, 4.218, 7.066], [-7.868, 6.49, 7.066], [-5.058, 6.814, 7.066]]}}, {"contact_thickness": "5 planes", "contact_strains": [0.003, 0.003], "area_A2": 131.66, "weight": 0.5, "values": {"electron_barrier_eV": 0.664, "hole_barrier_eV": 1.441, "work_function_of_slab_underside_eV": 4.184, "vacuum_level_change_on_adding_sheet_eV": 0.118, "rigid_work_of_separation_J_per_m2": 0.44, "spacing_between_outer_planes_A": 2.678}, "largest_force_eV_per_A": 0.023, "structure_from_learned_potential": {"cell_A": [[0.0, 12.33, 0.0], [-10.678, -6.165, 0.0], [0.0, 0.0, 27.599]], "symbols": ["As", "As", "As", "As", "As", "As", "As", "As", "As", "As", "As", "As", "As", "As", "As", "As", "As", "As", "As", "As", "As", "As", "As", "As", "Al", "Al", "Al", "Al", "Al", "Al", "Al", "Al", "Al", "Al", "Al", "Al", "Al", "Al", "Al", "Al", "Al", "Al", "Al", "Al", "Al", "Al", "Al", "Al", "Al", "Al", "Al", "Al", "Al", "Al", "Al", "Al", "Al", "Al", "Al", "Al", "Al", "Al", "Al", "Al", "Al", "Al", "Al", "Al", "Al", "Al", "Al", "Al", "Al", "Al", "Al", "Al", "Al", "Al", "Al", "Al", "Al", "Al", "Al", "Al", "Al", "Al", "Al", "Al", "Al", "Al", "Al", "Al", "Al", "Al", "Al", "Al", "Al", "Al", "Al", "Al", "Al", "Al", "Al", "Al", "Al", "Al", "Al", "Al", "Al", "Al", "Al", "Al", "Al", "Al", "Al", "Al", "Al", "Al", "Al"], "positions_A": [[-14.694, 4.064, 19.058], [-12.919, 5.18, 20.4], [-11.187, 4.088, 19.014], [-9.347, 5.233, 20.214], [-12.924, 7.213, 18.927], [-11.065, 8.195, 20.258], [-14.634, 10.351, 19.122], [-12.894, 11.303, 20.599], [-9.372, 7.227, 18.597], [-7.668, 8.228, 20.199], [-11.166, 10.377, 19.084], [-9.343, 11.34, 20.442], [-12.921, 13.384, 19.263], [-11.127, 14.483, 20.566], [-5.735, 7.214, 19.02], [-4.087, 8.25, 20.554], [-7.633, 10.358, 18.89], [-5.848, 11.333, 20.319], [-9.431, 13.429, 19.099], [-7.558, 14.477, 20.343], [-5.78, 13.416, 18.941], [-3.987, 14.386, 20.391], [-7.537, 16.488, 18.877], [-5.836, 17.504, 20.418], [-9.554, -3.518, 16.208], [-6.71, -3.237, 16.186], [-8.409, -0.956, 16.241], [-10.113, 1.278, 16.347], [-5.611, -0.645, 16.157], [-7.32, 1.603, 16.173], [-9.016, 3.861, 16.194], [-2.844, -0.303, 16.209], [-4.514, 1.961, 16.177], [-6.183, 4.19, 16.226], [-7.845, 6.472, 16.203], [-0.046, 0.0, 16.209], [-1.714, 2.311, 16.201], [-3.401, 4.549, 16.36], [-5.048, 6.823, 16.326], [-0.574, 4.878, 16.358], [-2.25, 7.148, 16.419], [-3.921, 9.435, 16.324], [-1.133, 9.735, 16.324], [-0.187, 1.622, 13.925], [-8.056, -4.218, 13.925], [-9.742, -1.947, 13.925], [-0.749, 6.49, 13.925], [-6.932, -1.622, 13.925], [-8.618, 0.649, 13.925], [-10.304, 2.92, 13.925], [-4.121, -1.298, 13.925], [-5.808, 0.973, 13.925], [-7.494, 3.245, 13.925], [-9.18, 5.516, 13.925], [-1.311, 11.357, 13.925], [-2.997, 1.298, 13.925], [-4.683, 3.569, 13.925], [-6.37, 5.841, 13.925], [-1.873, 3.894, 13.925], [-3.559, 6.165, 13.925], [-5.246, 8.436, 13.925], [-2.435, 8.761, 13.925], [-1.499, 0.649, 11.624], [-9.367, -5.192, 11.624], [-0.375, 3.245, 11.624], [-2.061, 5.516, 11.624], [-8.243, -2.596, 11.624], [-9.929, -0.324, 11.624], [-0.937, 8.112, 11.624], [-5.433, -2.271, 11.624], [-7.119, 0.0, 11.624], [-8.805, 2.271, 11.624], [-10.491, 4.543, 11.624], [-2.623, 10.383, 11.624], [-4.309, 0.324, 11.624], [-5.995, 2.596, 11.624], [-7.681, 4.867, 11.624], [-3.185, 2.92, 11.624], [-4.871, 5.192, 11.624], [-6.557, 7.463, 11.624], [-3.747, 7.788, 11.624], [-2.81, -0.324, 9.322], [0.0, 0.0, 9.322], [-1.686, 2.271, 9.322], [-3.372, 4.543, 9.322], [-9.554, -3.569, 9.322], [-0.562, 4.867, 9.322], [-2.248, 7.138, 9.322], [-6.744, -3.245, 9.322], [-8.43, -0.973, 9.322], [-10.116, 1.298, 9.322], [-1.124, 9.734, 9.322], [-3.934, 9.41, 9.322], [-5.62, -0.649, 9.322], [-7.306, 1.622, 9.322], [-8.992, 3.894, 9.322], [-4.496, 1.947, 9.322], [-6.182, 4.218, 9.322], [-7.868, 6.49, 9.322], [-5.058, 6.814, 9.322], [-4.121, -1.298, 7.0], [-1.311, 11.357, 7.0], [-2.997, 1.298, 7.0], [-4.683, 3.569, 7.0], [-0.187, 1.622, 7.0], [-1.873, 3.894, 7.0], [-3.559, 6.165, 7.0], [-8.056, -4.218, 7.0], [-9.742, -1.947, 7.0], [-0.749, 6.49, 7.0], [-2.435, 8.761, 7.0], [-5.246, 8.436, 7.0], [-6.932, -1.622, 7.0], [-8.618, 0.649, 7.0], [-10.304, 2.92, 7.0], [-5.808, 0.973, 7.0], [-7.494, 3.245, 7.0], [-9.18, 5.516, 7.0], [-6.37, 5.841, 7.0]]}, "structure_after_dft": {"cell_A": [[0.0, 12.33, 0.0], [-10.678, -6.165, 0.0], [0.0, 0.0, 27.599]], "symbols": ["As", "As", "As", "As", "As", "As", "As", "As", "As", "As", "As", "As", "As", "As", "As", "As", "As", "As", "As", "As", "As", "As", "As", "As", "Al", "Al", "Al", "Al", "Al", "Al", "Al", "Al", "Al", "Al", "Al", "Al", "Al", "Al", "Al", "Al", "Al", "Al", "Al", "Al", "Al", "Al", "Al", "Al", "Al", "Al", "Al", "Al", "Al", "Al", "Al", "Al", "Al", "Al", "Al", "Al", "Al", "Al", "Al", "Al", "Al", "Al", "Al", "Al", "Al", "Al", "Al", "Al", "Al", "Al", "Al", "Al", "Al", "Al", "Al", "Al", "Al", "Al", "Al", "Al", "Al", "Al", "Al", "Al", "Al", "Al", "Al", "Al", "Al", "Al", "Al", "Al", "Al", "Al", "Al", "Al", "Al", "Al", "Al", "Al", "Al", "Al", "Al", "Al", "Al", "Al", "Al", "Al", "Al", "Al", "Al", "Al", "Al", "Al", "Al"], "positions_A": [[-14.68, 4.043, 19.051], [-12.916, 5.188, 20.348], [-11.193, 4.041, 19.019], [-9.332, 5.208, 20.14], [-12.951, 7.197, 18.823], [-11.105, 8.176, 20.172], [-14.64, 10.348, 19.092], [-12.91, 11.281, 20.594], [-9.366, 7.214, 18.574], [-7.648, 8.229, 20.145], [-11.184, 10.372, 19.063], [-9.327, 11.294, 20.384], [-12.92, 13.367, 19.284], [-11.115, 14.438, 20.574], [-5.707, 7.199, 19.029], [-4.066, 8.248, 20.566], [-7.597, 10.333, 18.815], [-5.838, 11.336, 20.251], [-9.443, 13.388, 19.083], [-7.547, 14.426, 20.268], [-5.8, 13.38, 18.805], [-4.02, 14.359, 20.281], [-7.543, 16.437, 18.808], [-5.844, 17.472, 20.369], [-9.566, -3.539, 16.226], [-6.734, -3.23, 16.232], [-8.428, -0.964, 16.259], [-10.094, 1.281, 16.345], [-5.612, -0.644, 16.222], [-7.307, 1.614, 16.23], [-8.987, 3.882, 16.234], [-2.817, -0.323, 16.251], [-4.504, 1.955, 16.232], [-6.177, 4.217, 16.256], [-7.845, 6.49, 16.225], [-0.017, -0.016, 16.223], [-1.702, 2.278, 16.242], [-3.402, 4.54, 16.349], [-5.07, 6.842, 16.331], [-0.575, 4.85, 16.343], [-2.248, 7.148, 16.379], [-3.924, 9.443, 16.334], [-1.1, 9.74, 16.329], [-0.187, 1.622, 13.924], [-8.056, -4.218, 13.924], [-9.742, -1.947, 13.924], [-0.749, 6.49, 13.924], [-6.932, -1.622, 13.924], [-8.618, 0.649, 13.924], [-10.304, 2.92, 13.924], [-4.121, -1.298, 13.924], [-5.808, 0.973, 13.924], [-7.494, 3.245, 13.924], [-9.18, 5.516, 13.924], [-1.311, 11.357, 13.924], [-2.997, 1.298, 13.924], [-4.683, 3.569, 13.924], [-6.37, 5.841, 13.924], [-1.873, 3.894, 13.924], [-3.559, 6.165, 13.924], [-5.246, 8.436, 13.924], [-2.435, 8.761, 13.924], [-1.499, 0.649, 11.636], [-9.367, -5.192, 11.636], [-0.375, 3.245, 11.636], [-2.061, 5.516, 11.636], [-8.243, -2.596, 11.636], [-9.929, -0.324, 11.636], [-0.937, 8.112, 11.636], [-5.433, -2.271, 11.636], [-7.119, 0.0, 11.636], [-8.805, 2.271, 11.636], [-10.491, 4.543, 11.636], [-2.623, 10.383, 11.636], [-4.309, 0.324, 11.636], [-5.995, 2.596, 11.636], [-7.681, 4.867, 11.636], [-3.185, 2.92, 11.636], [-4.871, 5.192, 11.636], [-6.557, 7.463, 11.636], [-3.747, 7.788, 11.636], [-2.81, -0.324, 9.348], [0.0, 0.0, 9.348], [-1.686, 2.271, 9.348], [-3.372, 4.543, 9.348], [-9.554, -3.569, 9.348], [-0.562, 4.867, 9.348], [-2.248, 7.138, 9.348], [-6.744, -3.245, 9.348], [-8.43, -0.973, 9.348], [-10.116, 1.298, 9.348], [-1.124, 9.734, 9.348], [-3.934, 9.41, 9.348], [-5.62, -0.649, 9.348], [-7.306, 1.622, 9.348], [-8.992, 3.894, 9.348], [-4.496, 1.947, 9.348], [-6.182, 4.218, 9.348], [-7.868, 6.49, 9.348], [-5.058, 6.814, 9.348], [-4.121, -1.298, 7.008], [-1.311, 11.357, 7.008], [-2.997, 1.298, 7.008], [-4.683, 3.569, 7.008], [-0.187, 1.622, 7.008], [-1.873, 3.894, 7.008], [-3.559, 6.165, 7.008], [-8.056, -4.218, 7.008], [-9.742, -1.947, 7.008], [-0.749, 6.49, 7.008], [-2.435, 8.761, 7.008], [-5.246, 8.436, 7.008], [-6.932, -1.622, 7.008], [-8.618, 0.649, 7.008], [-10.304, 2.92, 7.008], [-5.808, 0.973, 7.008], [-7.494, 3.245, 7.008], [-9.18, 5.516, 7.008], [-6.37, 5.841, 7.008]]}}], "notes_on_the_results": {"notes": ["in the second cell, the atoms of the sheet's lowest plane lie from 2.30 to 3.01 Å over the contact's top plane, and the barriers are means over places that differ by up to 0.07 eV"]}, "run_times": ["starting structure from the learned potential PET-MAD, 2 runs (100 to 119 atoms): 56 to 59 s each on 16 vCPUs (AMD EPYC).", "r²SCAN+rVV10 relaxation in our DFT code, 2 runs (100 to 119 atoms): 108 to 195 s each on 60 vCPUs (AMD EPYC).", "r²SCAN+rVV10 single point in our DFT code, 2 runs (100 to 119 atoms): 98 to 183 s each on 60 vCPUs (AMD EPYC).", "r²SCAN+rVV10 single points on the whole and its two parts in our DFT code, 2 runs (100 to 119 atoms): 75 to 81 s each on 60 vCPUs (AMD EPYC).", "single point in r²SCAN+rVV10, in our DFT code, 2 runs (76 to 95 atoms): 32 to 80 s each on 16 vCPUs (AMD EPYC, Intel Xeon)."]}